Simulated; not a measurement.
{"formula": "LaBN2", "space_group": "R-3c", "property": "band gap", "method": {"name": "HSE06, without phonons or spin–orbit coupling, but for the values that name the coupling", "program": "dft", "known_error": "In our tests on 150 semiconductors to which it gave 1 to 4 eV, HSE06 missed the measured gap by 0.3 eV on average, and was up to about 1 eV too narrow in ionic ones."}, "caution": "The crystal's structure or ground state is in some doubt; see the notes after the results.", "structure": {"cell": {"a": 12.264, "c": 7.205}, "sites": [["La", "18e", 0.4541, 0, 0.25], ["B", "18e", 0.1186, 0, 0.25], ["N", "18e", 0.2393, 0, 0.25], ["N", "18e", 0.8791, 0, 0.25]], "relaxed_in": "r²SCAN", "starting_structure": "a guess, made by putting other elements into another crystal's structure, and relaxing or resizing it with learned potentials"}, "values": {"band_gap_eV": 3.09, "gap_type": "direct", "valence_top_at": "Γ", "conduction_bottom_at": "Γ", "least_direct_gap_eV": 3.09, "band_gap_with_spin_orbit_eV": 3.07}, "ground_state": {"method": "r²SCAN", "program": "dft", "energy_above_hull_meV_per_atom": 16, "band_gap_eV": 2.43, "magnetic_order": "none"}, "notes_on_the_results": {"notes": ["The gap with spin–orbit coupling is HSE06's, less the 0.02 eV that the coupling takes from the gap in r²SCAN on this structure.", "The remaining notes are on the crystal's structure and ground state.", "The crystal lies 16 meV per atom above another structure of this formula, a measured one (COD 1510926) in space group P-1."]}, "run_times": {"this_property": ["HSE06 single point with band energies (24 atoms, 32 k-points, bands at 1 k-point): 21 s on 16 vCPUs (AMD EPYC).", "r²SCAN+SOC single point with band energies (24 atoms, 32 k-points, with a search for the band edges over many further k-points): 22 s on 16 vCPUs (AMD EPYC).", "Together these used 11 vCPU-minutes.", "Of these, the runs added for a study of the band edges with spin–orbit coupling (methods run: r²SCAN+SOC) used 5.9 vCPU-minutes.", "A calculation may also rest on runs that weren't added for it."]}}